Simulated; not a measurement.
{"formula": "BaSrCu4V4O16", "space_group": "I-42d", "property": "band gap", "method": {"name": "HSE06, without phonons or spin–orbit coupling", "program": "dft", "known_error": "In our tests on nine magnetic oxides of copper, HSE06's gap was always wider than the measured one, by 1.4 eV on average."}, "notes": ["HSE06's band edges were sought on its k-mesh, at points where the ground state's bands lie at or near their edges, and where its own levels pointed to a narrower gap. So a place that symmetry doesn't fix is usually taken from those bands, and is only rough.", "Excitations within a partly filled d shell can absorb light far below this gap.", "Coordinates of k are in the reciprocal axes of the conventional cell.", "The remaining notes are on the crystal's structure and ground state.", "r²SCAN can choose the wrong magnetic order, or give one to a crystal that really has none."], "values": {"band_gap_eV": 3.55, "gap_type": "indirect, but nearly direct", "valence_top_at": "zone-boundary point k = (0.5, 0, 0.5)", "conduction_bottom_at": "near k = (0.75, 0.08, 0.11)", "least_direct_gap_eV": 3.57, "least_direct_gap_at": "zone-boundary point k = (0.5, 0, 0.5)", "sizes_of_the_largest_moments_within_atomic_spheres_μB": {"Cu": 0.75}}, "structure": {"cell": {"a": 12.767, "c": 8.033}, "sites": [["Ba", "4a", 0, 0, 0], ["Sr", "4b", 0, 0, 0.5], ["Cu", "16e", 0.1598, 0.1749, 0.7563], ["V", "8d", 0.0538, 0.25, 0.125], ["V", "8d", 0.5942, 0.25, 0.125], ["O", "16e", 0.0168, 0.6572, 0.5421], ["O", "16e", 0.0221, 0.6606, 0.0194], ["O", "16e", 0.13, 0.1803, 0.9893], ["O", "16e", 0.1729, 0.6819, 0.7692]], "relaxed_in": "r²SCAN", "starting_structure": "a calculated one from the Materials Project"}, "ground_state": {"method": "r²SCAN", "program": "dft", "energy_above_hull_meV_per_atom": 8, "band_gap_eV": 1.26, "magnetic_order": "antiferromagnetic"}, "run_times": {"this_property": ["HSE06 single point with band energies (52 atoms, 2×2×2 k-mesh, bands at 2 k-points, spin-polarised): 51 s on 32 vCPUs (AMD EPYC)."]}}